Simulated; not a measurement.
{"fragment": "Cl", "formula": "Cl", "covered_by": "CH*, 4 in the cell, or 3.2 a nm²", "face": "tetragonal MoSi₂(112)", "about": "Part of a network of reactions for the thermal atomic layer deposition of MoSi2 on itself. The slab was cut from the crystal at rev-vdW-DF2's lattice (a = 3.215, c = 7.867 Å), and is 8.3 Å thick, with its lowest 57% of atoms held and Si outermost. In rev-vdW-DF2 it had the lowest surface energy of 19 endings of 9 low-index faces that aren't polar, each in its smallest cell, at chemical potentials midway between those of the film's equilibria with its two neighbouring solids. In rev-vdW-DF2's tests of this slab with Cl, CO and an adatom, a finer k-mesh than the energies' moved an energy of adsorption by up to 0.02 eV (1.8%), a wider cell (where the site was the same) by 0.03 eV (2.3%), and more held layers by 0.09 eV (7.4%), where the percentages are of those energies' mean size. Its outer atoms shift off their symmetric places, in patterns that lie within 0.02 eV a cell of one another. The film is taken to be this form of the crystal, though it may grow in another, or be amorphous.", "method": "Plane-wave PAW DFT in our DFT code. rev-vdW-DF2 made the structures and vibrations, from starts that learned potentials proposed, and r²SCAN+rVV10, optB88-vdW and RPBE are single points on those structures. optB88-vdW is close kin to rev-vdW-DF2, so their agreement shows little. RPBE has no dispersion, so it binds large fragments too weakly, to the slab and to each other. A star marks what is adsorbed. Energies are electronic, with no zero-point energy unless they say so. PET-MAD ran with D3 dispersion. The slab is Mo24Si60, with its lowest 48 atoms held, in a cell of 1.24 nm² by 25 Å, with a dipole correction. Its k-mesh is 2×2 shifted for structures and 3×3 for energies, which are extrapolated from a Gaussian smearing of 0.2 eV. Each energy had a search for lower electronic states. rev-vdW-DF2's also tested for a magnet, and the other methods have spin only where it found one. In a bond or a structure the slab's atoms are marked (s) and the layer's (l), and z is from the slab's highest atom under the layer alone. Atoms count as bonded within 1.22 times the sum of their covalent radii plus 0.1 Å, and hollows of different stacking aren't told apart. Wavenumbers are with the slab held still, so by the reduced mass the stretch of a bond to one of its atoms is too low, by up to about half where that atom is much the lighter. The layer is held still too, so the stretch of a heavy atom's bond to one of its light atoms can be several times too low. The layer's copies are spectators, and whatever the equation names is added to them. Every structure has that same count, which stay whole on the slab but are arranged anew, and its energy is taken against the layer alone, as its own search arranged it, which needn't be the lowest way. What is added can squeeze the spectators into the rest of a small cell, which can cost more than on a wide face at this coverage. Only a metal atom that is added, bare or in a complex, may bond to spectators, and not if one of its ligands is their like. Any other bond to one counts as another species, and so as another step. Whether such a layer would form, or last at a process's temperature, isn't tested here.", "the_layer_alone_in_rev-vdW-DF2": {"copies_by_their_bonds": {"C to 1 Mo and 2 Si": 4}}, "known_errors": ["Against 9 binding energies of H, O and small molecules on Ru, Rh and Ir, derived from measurements, the mean absolute error was 0.33 eV (29% of the mean size) in rev-vdW-DF2, 0.49 (43%) in r²SCAN+rVV10, 0.33 (29%) in optB88-vdW and 0.29 (25%) in RPBE. In rev-vdW-DF2, all of them were too strong. RPBE's error is mostly that of NH₃ and two alkanes, which it binds too weakly or not at all. In rev-vdW-DF2, 7 differences between them of over 0.2 eV (0.61 on average) were 25% off, and 100% had the right sign. So rev-vdW-DF2 missed our pass mark (0.2 eV and 25%, with differences under 50% off and 85% right in sign). Trends between faces are barely tested. No measured case had a halogen, a precursor or a large ligand, or was on Mo or a compound.", "That check is of clean faces. Among spectators only two values were checked, water's binding among O on Ru and CO's barrier to burning among O on Rh (with 0.44 of a layer, against the measured 0.5), and the mean absolute error was 0.18 eV (20% of the mean size) in rev-vdW-DF2, 0.33 (37%) in r²SCAN+rVV10, 0.18 (21%) in optB88-vdW and 0.27 (30%) in RPBE. These are too few for a pass.", "A lower arrangement may exist. A fragment that is no step's reactant has seldom had such a start.", "Of 161 random states and tops on covered faces, a search twice as long from another seed found one lower by over 0.1 eV for 29 (18%), by 1.12 eV at most, and only a higher one for 25. It found one for 1 of the 2 that had none.", "In 14 random cases with no spin in the narrower cells, VASP's r²SCAN+rVV10 gave the saddles' heights over their two ends within 0.008 eV of this program's on average (1.0% of their mean size), and 0.04 eV at worst."], "search": "The learned potential PET-MAD relaxed 56 starts, and then 32 changes to the lowest. Another learned potential relaxed the lowest again. DFT relaxed 4 of the proposed structures.", "reaction": "Cl(g) → Cl*", "its_energy_eV": {"covered": {"rev-vdW-DF2": -4.0, "r²SCAN+rVV10": -4.1, "optB88-vdW": -4.0, "RPBE": -3.63, "range": "0.47 eV, 12% of their mean size (0.10 eV without RPBE)", "signs": "agree"}, "clean": {"rev-vdW-DF2": -3.78, "r²SCAN+rVV10": -3.88, "optB88-vdW": -3.77, "RPBE": -3.45}}, "rise_from_the_clean_face_eV": {"rev-vdW-DF2": -0.22, "r²SCAN+rVV10": -0.23, "optB88-vdW": -0.23, "RPBE": -0.18, "range": "0.05 eV, 23% of their mean size (0.01 eV without RPBE)", "signs": "agree"}, "in_rev-vdW-DF2": {"bonded": "Cl to 1 Si", "bonded_on_the_clean_face": "Cl to 1 Si", "bonds_to_the_slab_Å": {"Cl1–Si(s)": [2.12]}, "bader_charge_e": -0.74, "work_function_eV": {"the_layer_alone": 4.19, "with_it": 4.46}, "to_the_nearest_spectators_Å": ["Cl1–H(l) 3.06", "Cl1–C(l) 4.19", "Cl1–C(l) 5.33"], "structure_Å": "Cl1 0.00 0.00 2.13; Si(s) 0.01 0.06 0.01; H(l) 1.45 2.62 1.50; C(l) 1.77 -3.43 0.52; C(l) 5.06 -0.43 0.49"}, "run_times": ["a search for a fragment's layers with the learned potential PET-MAD (120 atoms): 2,987 s on 16 vCPUs (AMD EPYC).", "anneals by molecular dynamics, and relaxations with a learned potential, and not DFT (92 atoms): 129 s on one shared H100.", "relaxations with a learned potential, and not DFT, 2 runs (92 to 93 atoms): 1 s each on one shared H100.", "rev-vdW-DF2 relaxation of a slab in our DFT code, 9 runs (92 to 93 atoms): 57 to 152 s each on 16 vCPUs (AMD EPYC, Intel Xeon).", "rev-vdW-DF2 single point on a slab in our DFT code, with a search for lower electronic states, 3 runs (92 to 93 atoms): 34 to 877 s each on 16 vCPUs (AMD EPYC, Intel Xeon).", "a search for a fragment's poses with the learned potential PET-MAD (85 atoms): 50 s on 16 vCPUs (AMD EPYC).", "a search for a fragment's poses among spectators with the learned potential PET-MAD (93 atoms): 186 s on 16 vCPUs (Intel Xeon).", "r²SCAN+rVV10 single point on a slab in our DFT code, with a search for lower electronic states, 2 runs (92 to 93 atoms): 145 to 178 s each on 16 vCPUs (AMD EPYC).", "optB88-vdW single point on a slab in our DFT code, with a search for lower electronic states, 2 runs (92 to 93 atoms): 59 to 105 s each on 16 vCPUs (AMD EPYC, Intel Xeon).", "RPBE single point on a slab in our DFT code, with a search for lower electronic states, 2 runs (92 to 93 atoms): 32 to 47 s each on 16 vCPUs (AMD EPYC).", "rev-vdW-DF2 force constants of an adsorbate by finite differences in our DFT code (93 atoms): 116 s on 16 vCPUs (Intel Xeon)."]}